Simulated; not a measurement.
{"formula": "CsReBr4", "space_group": "Pbca", "property": "Bader charges", "method": {"name": "r²SCAN+rVV10, with Bader's analysis of the density", "program": "our DFT code", "known_error": "In our tests on over 100 crystals, our DFT code's and VASP's mean charges of an element differed by 0.01 e in the median, and by about 0.3 e at most, in perchlorates, where our DFT code's match a calculation with all the electrons."}, "notes": ["A Bader charge is not an oxidation state: in a salt it's usually smaller, and in an alloy it also counts how the atoms share the space.", "Our own script averages the atoms' charges, and gives any maximum of the density on a bond between two like atoms of a non-metal or metalloid to those atoms.", "The values leave out spin–orbit coupling.", "The remaining notes are on the crystal's structure and ground state.", "Without a U, the gap in r²SCAN+rVV10 of a compound with moments on an open d shell can be several times too narrow.", "The magnetic orders were compared without spin–orbit coupling, which is strong on Re, and can change which is lowest.", "r²SCAN+rVV10 can choose the wrong magnetic order, or give one to a crystal that really has none."], "values": {"mean_charges_e": {"Cs": 0.85, "Re": 1.09, "Br": -0.49}, "mean_basin_volumes_Å3": {"Cs": 37.7, "Re": 17.5, "Br": 36.3}}, "structure": {"cell": {"a": 10.314, "b": 12.296, "c": 12.778}, "sites": [["Cs", "8c", 0.1753, 0.1998, 0.1398], ["Re", "8c", 0.0599, 0.0156, 0.4286], ["Br", "8c", 0.0304, 0.2139, 0.3964], ["Br", "8c", 0.0868, 0.0094, 0.7245], ["Br", "8c", 0.1482, 0.6647, 0.8803], ["Br", "8c", 0.2206, 0.5587, 0.4972]], "relaxed_in": "r²SCAN+rVV10", "starting_structure": "a measured one from the Crystallography Open Database"}, "ground_state": {"method": "r²SCAN+rVV10", "program": "our DFT code", "energy_above_hull_meV_per_atom": 52, "magnetic_order": "antiferromagnetic"}, "run_times": {"this_property": ["Our DFT code, r²SCAN+rVV10 single point with Bader charges (48 atoms, 36 k-points, spin-polarised): 6.1 min on 16 vCPUs (AMD EPYC)."]}}